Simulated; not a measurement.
{"formula": "Nb3Si", "space_group": "P4_2/n", "property": "phonon spectrum", "method": {"name": "harmonic phonons by finite displacements in r²SCAN", "program": "The DFT code for the forces and phonopy 4.13 for the interpolation, with our own scripts for the force constants and sums", "known_error": "In our tests on crystals that r²SCAN makes metals without moments, the entropy at 298 K was typically 2% from the measured one and at worst 13% too low (13 crystals), the highest optical frequency at Γ, without any longitudinal shift, typically 4% and at worst 14% (14), and the zone's boundary wasn't tested."}, "notes": ["The force constants are from frozen waves at 6 distinct wavevectors, on a superlattice that is at least 10 Å across.", "The electrons are smeared by 0.15 eV, which weakens any anomaly that comes from the Fermi surface.", "The sums over the modes are given whether or not the crystal survives to each temperature, and leave out anharmonicity, thermal expansion and the electrons' part.", "The k-points can move a metal's low modes far: in our tests a denser mesh raised one by half in one metal, and made a large imaginary one real in another.", "An instability that the Fermi surface causes between the calculated wavevectors could be missed, as could a weak one to a uniform strain.", "The Debye temperature is that of a Debye spectrum with the same mean frequency, and can lie far from the usual one, which rests on the sound waves.", "The dispersion's lines are in the reciprocal axes of the conventional cell, and run from Γ up to the wave that doubles the primitive cell. A point with * is interpolated, which is least sure for the lowest branches, and can make a real mode imaginary. Only the lowest and the highest modes are listed, and … stands for the rest."], "structure": {"origin_choice": 2, "cell": {"a": 10.227, "c": 5.206}, "sites": [["Nb", "8g", 0.0363, 0.5602, 0.2351], ["Nb", "8g", 0.1042, 0.2335, 0.0239], ["Nb", "8g", 0.153, 0.6652, 0.7157], ["Si", "8g", 0.0444, 0.2216, 0.5303]], "relaxed_in": "r²SCAN", "starting_structure": "a measured one from the Crystallography Open Database"}, "values": {"has_imaginary_modes": false, "highest_frequency_cm-1": 416, "optical_frequencies_at_gamma_cm-1": [85, 90, 90, 99, 99, 102, 102, 114, 114, 116, 125, 129, 129, 130, 130, 130, 134, 138, 138, 143, 145, 147, 150, 150, 151, 156, 156, 162, 162, 164, 165, 166, 167, 168, 168, 170, 170, 174, 174, 176, 181, 185, 186, 186, 188, 188, 188, 190, 200, 202, 203, 203, 204, 205, 205, 205, 205, 210, 212, 212, 212, 215, 221, 223, 226, 228, 235, 235, 243, 336, 339, 341, 341, 344, 344, 355, 356, 397, 397, 397, 399, 399, 399, 399, 400, 405, 407, 407, 408, 411, 411, 414, 415], "frequencies_at_zone_boundary_cm-1": {"X": [53, 53, 58, 58, 91, 91, 96, 96, 99, 99, 109, 109, 111, 111, 122, 122, 129, 129, 136, 136, 138, 138, 146, 146, 150, 150, 152, 152, 157, 157, 160, 160, 162, 162, 166, 166, 169, 169, 175, 175, 177, 177, 181, 181, 186, 186, 189, 189, 191, 191, 196, 196, 197, 197, 198, 198, 204, 204, 208, 208, 210, 210, 215, 215, 218, 218, 223, 223, 230, 230, 238, 238, 335, 335, 342, 342, 346, 346, 354, 354, 396, 396, 397, 397, 400, 400, 402, 402, 405, 405, 408, 408, 409, 409, 415, 415], "M": [54, 54, 58, 58, 71, 71, 84, 84, 112, 112, 117, 117, 128, 128, 130, 130, 133, 133, 135, 135, 138, 138, 140, 140, 149, 149, 154, 154, 157, 157, 160, 160, 160, 160, 166, 166, 166, 166, 174, 174, 176, 176, 178, 178, 183, 183, 183, 183, 186, 186, 194, 194, 195, 195, 202, 202, 207, 207, 210, 210, 213, 213, 216, 216, 221, 221, 223, 223, 232, 232, 236, 236, 334, 334, 344, 344, 348, 348, 352, 352, 394, 394, 398, 398, 399, 399, 403, 403, 405, 405, 405, 405, 411, 411, 415, 415], "A": [64, 103, 104, 104, 106, 113, 113, 118, 119, 119, 119, 120, 124, 126, 126, 128, 136, 138, 138, 142, 144, 145, 147, 148, 148, 149, 149, 152, 154, 156, 158, 158, 159, 162, 172, 174, 175, 176, 176, 177, 177, 181, 182, 185, 189, 190, 190, 192, 195, 195, 195, 197, 197, 197, 199, 203, 203, 204, 206, 206, 206, 206, 208, 211, 216, 217, 217, 218, 218, 218, 224, 228, 332, 337, 337, 338, 338, 339, 345, 350, 385, 394, 394, 394, 394, 395, 399, 402, 403, 405, 405, 405, 406, 406, 406, 413], "R": [84, 84, 101, 101, 110, 110, 116, 116, 118, 118, 123, 123, 129, 129, 130, 130, 137, 137, 141, 141, 144, 144, 146, 146, 147, 147, 152, 152, 156, 156, 158, 158, 164, 164, 169, 169, 174, 174, 178, 178, 182, 182, 184, 184, 187, 187, 190, 190, 192, 192, 195, 195, 196, 196, 197, 197, 203, 203, 207, 207, 211, 211, 211, 211, 214, 214, 219, 219, 223, 223, 226, 226, 334, 334, 338, 338, 341, 341, 346, 346, 388, 388, 393, 393, 395, 395, 401, 401, 403, 403, 406, 406, 406, 406, 410, 410], "Z": [88, 88, 98, 98, 104, 104, 113, 113, 122, 122, 124, 124, 132, 132, 138, 138, 139, 139, 140, 140, 143, 143, 143, 143, 148, 148, 150, 150, 154, 154, 160, 160, 161, 161, 172, 172, 176, 176, 181, 181, 182, 182, 182, 182, 184, 184, 187, 187, 189, 189, 193, 193, 196, 196, 198, 198, 204, 204, 208, 208, 209, 209, 210, 210, 215, 215, 220, 220, 225, 225, 228, 228, 333, 333, 340, 340, 343, 343, 344, 344, 390, 390, 391, 391, 397, 397, 400, 400, 402, 402, 405, 405, 409, 409, 410, 410]}, "dispersion_cm-1": {"(ζ, 0, 0)": {"ζ = 0": [0, 0, 0, 85, 90, 90, 99, 99, 102, 102, 114, 114, 116, 125, 129, 129, 130, 130, 131, 134, 138, 138, "…", 407, 407, 408, 411, 411, 414, 415], "ζ = 1/4*": [28, 29, 48, 74, 83, 93, 95, 98, 102, 104, 112, 112, 114, 121, 124, "…", 409, 410, 410, 414, 415], "ζ = 1/2": [53, 53, 58, 58, 91, 91, 96, 96, 99, 99, 109, 109, 111, 111, 122, 122, 129, 129, 136, 136, 138, 138, 146, 146, 150, 150, 152, 152, 157, 157, "…", 402, 402, 405, 405, 408, 408, 409, 409, 415, 415]}, "(ζ, ζ, 0)": {"ζ = 0": [0, 0, 0, 85, 90, 90, 99, 99, 102, 102, 114, 114, 116, 125, 129, 129, 130, 130, 131, 134, 138, 138, "…", 407, 407, 408, 411, 411, 414, 415], "ζ = 1/4*": [28, 39, 71, 73, 78, 79, 88, 89, 105, 106, 109, 117, 118, 124, 125, "…", 408, 410, 411, 415, 415], "ζ = 1/2": [54, 54, 58, 58, 71, 71, 84, 84, 112, 112, 117, 117, 128, 128, 130, 130, 133, 133, 135, 135, 137, 137, 140, 140, 149, 149, 154, 154, 157, 157, "…", 403, 403, 405, 405, 405, 405, 411, 411, 415, 415]}, "(0, 0, ζ)": {"ζ = 0": [0, 0, 0, 85, 90, 90, 99, 99, 102, 102, 114, 114, 116, 125, 129, 129, 130, 130, 131, 134, 138, 138, "…", 407, 407, 408, 411, 411, 414, 415], "ζ = 1/4*": [54, 54, 84, 96, 96, 104, 104, 109, 112, 112, 119, 120, 120, 124, 131, 131, 133, 133, 134, 140, 141, "…", 405, 405, 408, 410, 410, 412, 412], "ζ = 1/2": [88, 88, 98, 98, 104, 104, 113, 113, 122, 122, 124, 124, 132, 132, 138, 138, 139, 139, 140, 140, 143, 143, 143, 143, 148, 148, 150, 150, 154, 154, "…", 400, 400, 402, 402, 405, 405, 409, 409, 410, 410]}}, "density_of_states": {"bin_width_cm-1": 25, "percent_of_modes": [0, 0, 2, 4, 7, 13, 15, 15, 15, 3, 0, 0, 0, 7, 1, 7, 10]}, "mean_frequency_cm-1": 219, "mean_frequency_by_element_cm-1": {"Nb": 175, "Si": 351}, "debye_temperature_of_the_mean_frequency_K": 420, "widest_gap_cm-1": 89, "branch_groups": [{"branches": 72, "range_cm-1": [0, 243], "kinetic_energy_percent": {"Nb": 96}}, {"branches": 8, "range_cm-1": [332, 356], "kinetic_energy_percent": {"Si": 84, "Nb": 16}}, {"branches": 16, "range_cm-1": [385, 416], "kinetic_energy_percent": {"Si": 88, "Nb": 12}}], "zero_point_energy_meV_per_atom": 40.7, "vibrational_free_energy_meV_per_atom": {"50 K": 41, "100 K": 38, "200 K": 24, "298 K": 0, "600 K": -114, "1000 K": -325}, "vibrational_entropy_J_per_K_mol_atoms": {"50 K": 1.7, "100 K": 7.5, "200 K": 19.1, "298 K": 27.6, "600 K": 44.0, "1000 K": 56.6}, "isochoric_heat_capacity_J_per_K_mol_atoms": {"50 K": 4.5, "100 K": 12.7, "200 K": 20.0, "298 K": 22.4, "600 K": 24.3, "1000 K": 24.7}, "isochoric_specific_heat_at_298_K_J_per_g_K": 0.292, "mean_on_site_force_constant_N_per_m": {"Nb": 188, "Si": 216}, "rms_displacement_along_one_axis_at_298_K_Å": {"Nb": 0.064, "Si": 0.067}, "rms_displacement_along_one_axis_at_0_K_Å": {"Nb": 0.034, "Si": 0.045}, "rms_displacement_by_axis_at_298_K_Å": {"Nb": {"c": 0.063, "perpendicular to c": 0.065}, "Si": {"c": 0.065, "perpendicular to c": 0.068}}}, "measured": ["Measured on Nb3Si (A15, Pm-3n): Debye temperature 310 K."], "ground_state": {"method": "r²SCAN", "program": "dft", "energy_above_hull_meV_per_atom": 11, "magnetic_order": "none"}, "notes_on_the_results": {"notes": ["The zone's boundary is listed only where a wave doubles the cell. The softest mode there has 92% of its kinetic energy on Nb, and moves the atoms mostly along c. Nb moves furthest."]}, "run_times": {"this_property": ["r²SCAN single point, 112 runs: from 21 s (32 atoms, 96 k-points) to 6.0 min (64 atoms, 48 k-points) on 16 vCPUs, summing to 4.1 h.", "phonopy, phonon spectrum and thermal properties from given force constants (32 atoms): 2 s on 4 vCPUs (AMD EPYC).", "phonopy, phonon density of states from given force constants (32 atoms): 2 s on 4 vCPUs (AMD EPYC).", "phonopy, phonon dispersion from given force constants (32 atoms): 1 s on 4 vCPUs (AMD EPYC).", "Together these used 65 vCPU-hours."]}}